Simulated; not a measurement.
{"formula": "Gd3MoO7", "space_group": "P2_12_12_1", "property": "a calculation that gave no result", "of": {"calculation": "a core-hole calculation", "settings": {"element": "Gd", "functional": "hse06"}}, "method": {"name": "a core-hole calculation in HSE06, for the crystal as relaxed in r²SCAN+U (U = 2.7 eV on Mo)", "program": "dft"}, "notes": ["The remaining notes are on the crystal's structure and ground state.", "The gap in r²SCAN+U may be too narrow, but a U on Mo or W can also open a gap in a crystal that is really a metal.", "r²SCAN+U can choose the wrong magnetic order, or give one to a crystal that really has none."], "structure": {"cell": {"a": 7.489, "b": 7.473, "c": 10.569}, "sites": [["Gd", "4a", 0.038, 0.0134, 0.2443], ["Gd", "4a", 0.1987, 0.2535, 0.5173], ["Gd", "4a", 0.217, 0.2444, 0.9673], ["Mo", "4a", 0.004, 0.5, 0.7495], ["O", "4a", 0.0006, 0.7674, 0.3826], ["O", "4a", 0.038, 0.7483, 0.116], ["O", "4a", 0.0892, 0.2539, 0.7432], ["O", "4a", 0.1244, 0.5535, 0.6023], ["O", "4a", 0.1799, 0.9626, 0.6246], ["O", "4a", 0.1977, 0.5323, 0.8724], ["O", "4a", 0.2169, 0.961, 0.8725]], "relaxed_in": "r²SCAN+U (U = 2.7 eV on Mo)", "starting_structure": "a calculated one from the Materials Project"}, "ground_state": {"method": "r²SCAN+U", "program": "dft", "energy_above_hull_meV_per_atom": 0, "magnetic_order": "antiferromagnetic"}, "notes_on_the_results": {"notes": ["The electrons did not reach self-consistency."]}, "run_times": {"this_calculation": ["HSE06 single point (44 atoms, 18 k-points, spin-polarised): 2.6 h on 16 vCPUs (AMD EPYC).", "PBEsol+U DFPT permittivity and Born charges with their ground state (44 atoms, 36 k-points, further k-points of its own for the field's response, spin-polarised): 6.1 min on 16 vCPUs (AMD EPYC).", "pydefect, image-charge correction: 3 s on 4 vCPUs (AMD EPYC).", "HSE06 ΔSCF core-level binding energy from a ground state and a core-hole run, with its SCF unconverged (88 atoms, 9 k-points, spin-polarised): 83 min on 32 vCPUs (Intel Xeon).", "Together these used 87 vCPU-hours."]}}